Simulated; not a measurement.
{"formula": "ZnCr2SnO6", "space_group": "R3", "property": "effective masses", "method": {"name": "r²SCAN+U without spin–orbit coupling or phonons, as the bare bands' conductivity masses, averaged over each edge's carriers at 300 K", "program": "The DFT code and BoltzTraP2 26.3.1"}, "notes": ["A carrier's mass is the harmonic mean over directions.", "The distance to the next band is the least at one k-point, among the states within 0.1 eV of the edge.", "A density-of-states mass is that of one band with both spins which would hold as many carriers.", "The moments are held in their order, which a real crystal may have lost at 300 K. Another order, even of nearly the same energy, can halve or double a heavy mass.", "These masses can depend strongly on the U, and with the same U two codes differed by a quarter in one of our tests. Real carriers in such a crystal may hop as small polarons, which are left out.", "Coordinates of k are in the reciprocal axes of the conventional cell.", "The remaining notes are on the crystal's structure and ground state.", "In our tests on oxides, the gap in r²SCAN with a U missed measured ones by 0.5 eV on average, and was about as often too wide as too narrow.", "r²SCAN+U can choose the wrong magnetic order, or give one to a crystal that really has none."], "caution": "Some of these results are doubtful; see the notes after them.", "values": {"electron_mass_mₑ": 1.7, "electron_masses_by_direction_mₑ": {"in the ab plane": 1.6, "along c": 2.3}, "electron_density_of_states_mass_mₑ": 2.8, "effective_density_of_conduction_states_at_300_K_per_cm3": 1.2e+20, "conduction_bottom_at": "zone-boundary point k = (0, 0.5, 1)", "distance_to_the_next_conduction_band_of_its_spin_eV": 0.11, "distance_to_the_conduction_bottom_of_the_other_spin_eV": 0.13, "hole_mass_mₑ": 4.3, "hole_masses_by_direction_mₑ": {"in the ab plane": 5.8, "along c": 2.8}, "hole_density_of_states_mass_mₑ": 6.9, "effective_density_of_valence_states_at_300_K_per_cm3": 4.6e+20, "valence_top_at": "zone-boundary point k = (0, 0.5, 1)", "distance_to_the_next_valence_band_of_its_spin_eV": 0.04, "distance_to_the_valence_top_of_the_other_spin_eV": 1.02}, "structure": {"cell": {"a": 5.142, "c": 13.744}, "sites": [["Zn", "3a", 0, 0, 0], ["Cr", "3a", 0, 0, 0.2149], ["Cr", "3a", 0, 0, 0.7165], ["Sn", "3a", 0, 0, 0.5111], ["O", "9b", 0.0388, 0.6853, 0.7877], ["O", "9b", 0.047, 0.3574, 0.2858]], "relaxed_in": "r²SCAN+U (U = 1 eV on Cr)", "starting_structure": "a calculated one from the Alexandria database"}, "ground_state": {"method": "r²SCAN+U", "program": "dft", "energy_above_hull_meV_per_atom": 104, "magnetic_order": "ferromagnetic"}, "notes_on_the_results": {"notes": ["HSE06 puts the conduction bottom at Γ, so the electrons' masses may differ from these."], "on_the_method": {"known_error": "We have no test on magnets or on bands as narrow as its holes', whose masses depend strongly on the functional and the U, and whose real carriers often hop as small polarons."}}, "run_times": {"this_property": ["r²SCAN+U single point with band energies, 5 runs (10 atoms, 8×8×8 k-mesh, spin-polarised): from 14 s (bands at 90 k-points) to 32 s (bands at 320 k-points) on 16 vCPUs (AMD EPYC), summing to 2.1 min.", "BoltzTraP2, band interpolation and Boltzmann transport (10 atoms, 8 bands, 611 irreducible k-points): 14 s on 4 vCPUs (AMD EPYC).", "Together these used 35 vCPU-minutes."]}}